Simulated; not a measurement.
{"formula": "Li4BeN2", "space_group": "R-3m", "property": "band gap under pressure", "method": {"name": "r²SCAN, from cells of slightly less and more volume with the shape and atoms relaxed, at 0 K", "program": "dft", "known_error": "In our tests of r²SCAN on nine mostly stiff crystals without moments, the gap's dE/d ln V was on average 1.0 eV from the measured one and its dE/dP 7 meV per GPa, though a soft crystal's error per GPa can be many times that."}, "notes": ["The remaining notes are on the crystal's structure and ground state.", "The gap in r²SCAN is typically 20 to 30% too narrow, by our tests."], "caution": "Some of these results are doubtful; see the notes after them.", "structure": {"cell": {"a": 3.591, "c": 17.372}, "sites": [["Li", "6c", 0, 0, 0.2042], ["Li", "6c", 0, 0, 0.4079], ["Be", "3a", 0, 0, 0], ["N", "6c", 0, 0, 0.0879]], "relaxed_in": "r²SCAN", "starting_structure": "a calculated one, made by putting other elements into a structure from the Materials Project or the Crystallography Open Database and relaxing it with the learned potential PET-OMat"}, "values": {"gap_slope_with_pressure_meV_per_GPa": -3.3, "gap_slope_with_log_volume_eV": 0.24, "least_direct_gap_slope_with_log_volume_eV": -4.04, "hydrostatic_bulk_modulus_GPa": 71.8}, "ground_state": {"method": "r²SCAN", "program": "dft", "energy_above_hull_meV_per_atom": 0, "band_gap_eV": 2.5, "magnetic_order": "none"}, "notes_on_the_results": {"notes": ["With 2% less and more volume (steps of 0.02 in ln V), and the shape and atoms relaxed, the pressure changes by +1.49 and −1.38 GPa, which is a bulk modulus of 71.8 GPa. Each 1% of volume changes a by 0.38% and c by 0.24%.", "The r²SCAN gap changes by −5 meV when squeezed and by +4 meV when stretched, so dE/d ln V is 0.24 eV and dE/dP is −3.3 meV per GPa.", "The least direct gap changes by +80 meV when squeezed and by −81 meV when stretched, so its dE/d ln V is −4.04 eV and its dE/dP is 56.2 meV per GPa.", "A slope of under 1 eV in the volume is within the method's error, so even its sign is unsure."]}, "run_times": {"this_property": ["r²SCAN relaxation in a fixed cell, 5 runs (7 atoms, 784 k-points): from 8 s (1 step) to 13 s (4 steps) on 4 vCPUs (Intel Xeon), summing to 51 s.", "r²SCAN single point with band energies, 3 runs (7 atoms, 196 k-points, bands at 35 k-points): 5 s each on 4 vCPUs (Intel Xeon), summing to 15 s.", "Together these used 4.4 vCPU-minutes."]}}